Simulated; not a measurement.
{"fragment": "BH3", "formula": "BH3", "face": "Ru(0001)", "about": "Part of a network of reactions for the thermal atomic layer deposition of Ru on itself. The slab was cut from the crystal at rev-vdW-DF2's lattice (a = 2.711, c = 4.276 Å), and is 6.4 Å thick, with its lowest 50% of atoms held. In rev-vdW-DF2's tests of this slab with Cl, CO and an adatom, a finer k-mesh than the energies' moved an energy of adsorption by up to 0.01 eV (0.5%), a wider cell (where the site was the same) by 0.01 eV (0.6%), and more held layers by 0.07 eV (3.3%), where the percentages are of those energies' mean size.", "method": "Plane-wave PAW DFT. rev-vdW-DF2 made the structures and vibrations, from starts that learned potentials proposed, and r²SCAN+rVV10, optB88-vdW and RPBE are single points on those structures. optB88-vdW is close kin to rev-vdW-DF2, so their agreement shows little, and RPBE has no dispersion, so it binds large fragments too weakly. A star marks what is adsorbed. Each fragment is alone in its cell on a clean face, where a film that grows is crowded and rough. Energies are electronic, with no zero-point energy unless they say so. The slab is Ru64, with its lowest 32 atoms held, in a cell of 1.02 nm² by 22.5 Å, with a dipole correction. Its k-mesh is 2×2 shifted for structures and 3×3 shifted for energies, which are extrapolated from a Gaussian smearing of 0.2 eV. Each energy had a search for lower electronic states. rev-vdW-DF2's also tested for a magnet, and the other methods have spin only where it found one. Free molecules and solids were relaxed in rev-vdW-DF2 too, in cells and meshes of their own, and each method has one cutoff for them and the slab. Atoms count as bonded within 1.22 times the sum of their covalent radii plus 0.1 Å, and hollows of different stacking aren't told apart. Wavenumbers are with the slab held still, so by the reduced mass the stretch of a bond to one of its atoms is too low, by up to about half where that atom is much the lighter.", "search": "The learned potential PET-MAD relaxed 32 starts, which were made by docking it at random sites. It then tried 16 changes to the lowest. Another learned potential relaxed 96 more starts. DFT relaxed 2 of the proposed structures.", "known_errors": ["Against 9 binding energies of H, O and small molecules on Ru, Rh and Ir, derived from measurements, the mean absolute error was 0.33 eV (29% of the mean size) in rev-vdW-DF2, 0.49 (43%) in r²SCAN+rVV10, 0.33 (29%) in optB88-vdW and 0.29 (25%) in RPBE. In rev-vdW-DF2, all of them were too strong. RPBE's error is mostly that of NH₃ and two alkanes, which it binds too weakly or not at all. In rev-vdW-DF2, 7 differences between them of over 0.2 eV (0.61 on average) were 25% off, and 100% had the right sign. So rev-vdW-DF2 missed our pass mark (0.2 eV and 25%, with differences under 50% off and 85% right in sign). Trends between faces are barely tested. No measured case had a halogen, a precursor or a large ligand, or was on Mo or a compound.", "A random 75 early fragments were searched again, about three times as hard and from another seed. In rev-vdW-DF2 that found a state over 0.1 eV lower (3% of a mean formation energy) in 6 of them, by at most 0.8 eV. The larger ones among them had had about 50 to 65 starts on PET-MAD, where later ones have 112."], "adsorption_energy_eV": {"reaction": "BH3(g) → BH3*", "rev-vdW-DF2": -3.0, "r²SCAN+rVV10": -3.34, "optB88-vdW": -2.76, "RPBE": -2.37, "range": "0.97 eV, 34% of their mean size (0.58 eV without RPBE)", "signs": "agree"}, "desorption": {"about": "Whole, by detailed balance with an ideal gas, assuming that every collision sticks with no barrier, on 15 sites a nm². It may react sooner. The adsorbate's atoms vibrate harmonically on a rigid slab, with imaginary modes and those under 50 cm⁻¹ raised to that, which understates the entropy of what is loosely bound.", "°C": [200, 300, 400], "rev-vdW-DF2_zero_point_change_on_adsorbing_eV": 0.04, "free_energy_of_adsorption_at_10_Pa_eV": {"rev-vdW-DF2": [-1.82, -1.57, -1.32], "r²SCAN+rVV10": [-2.15, -1.9, -1.65], "optB88-vdW": [-1.58, -1.32, -1.07], "RPBE": [-1.18, -0.93, -0.68]}, "log10_rate_constant_per_s": {"rev-vdW-DF2": [-15.0, -9.5, -5.6], "r²SCAN+rVV10": [-18.6, -12.4, -8.1], "optB88-vdW": [-12.5, -7.4, -3.8], "RPBE": [-8.3, -3.9, -0.8], "range": [10.3, 8.5, 7.3], "range_without_RPBE": [6.1, 5.0, 4.3]}}, "in_rev-vdW-DF2": {"bonded": "B to 3 Ru; H to 1 Ru (×3)", "bonds_to_the_slab_Å": {"B1–Ru(s)": [2.15, 2.15, 2.15], "H2–Ru(s)": [1.85], "H3–Ru(s)": [1.85], "H4–Ru(s)": [1.85]}, "own_bonds_Å": {"B1–H2": 1.31, "B1–H3": 1.31, "B1–H4": 1.32}, "bader_charge_e": -0.28, "bader_charges_e": {"B1": 0.97, "H2": -0.42, "H3": -0.42, "H4": -0.41}, "work_function_eV": {"clean": 5.3, "with_it": 5.11}, "d_band_centre_of_the_bonded_atoms_when_clean_eV": -1.46, "largest_move_of_a_slab_atom_Å": 0.09, "wavenumbers_cm-1": "376 379 467 527 735 737 944 958 1263 1769 1828 1837", "poses_and_their_eV_above_it_on_the_structures_mesh": [["B to 3 Ru; H to 1 Ru (×3)", 0.0], ["B to 3 Ru; H to 1 Ru (×3)", 0.18]], "structure_Å": "B1 0.00 0.00 1.45; H2 0.00 1.25 1.86; H3 -1.08 -0.62 1.86; H4 1.08 -0.63 1.86; Ru(s) 1.41 -0.82 0.05; Ru(s) 0.00 1.64 0.05; Ru(s) -1.41 -0.82 0.05"}, "run_times": ["a search for a fragment's poses with the learned potential PET-MAD (68 atoms): 91 s on 16 vCPUs (AMD EPYC).", "relaxations with a learned potential, and not DFT (68 atoms): 8 s on one shared H100.", "rev-vdW-DF2 relaxation of a slab, 3 runs (64 to 68 atoms): 29 to 49 s each on 16 vCPUs (AMD EPYC).", "rev-vdW-DF2 single point on a slab, with a search for lower electronic states, 3 runs (64 to 68 atoms): 16 to 310 s each on 16 vCPUs (AMD EPYC).", "r²SCAN+rVV10 single point on a slab, with a search for lower electronic states, 2 runs (64 to 68 atoms): 130 to 184 s each on 16 vCPUs (AMD EPYC, Intel Xeon).", "optB88-vdW single point on a slab, with a search for lower electronic states, 2 runs (64 to 68 atoms): 32 to 36 s each on 16 vCPUs (AMD EPYC).", "RPBE single point on a slab, with a search for lower electronic states, 2 runs (64 to 68 atoms): 24 to 42 s each on 16 vCPUs (AMD EPYC, Intel Xeon).", "rev-vdW-DF2 force constants of an adsorbate by finite differences in the DFT code (68 atoms): 298 s on 16 vCPUs (AMD EPYC)."]}